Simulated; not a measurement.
{"formula": "BaSm2ZnO5", "space_group": "Pnma", "property": "the electronic and static permittivities, Born charges and optical vibrations at Γ", "method": {"name": "the dielectric response, starting from the crystal as relaxed in revPBE", "program": "our DFT code", "run_in": "revPBE", "as_run": ["Our DFT code calculated the response to a field and the vibrations at Γ by perturbation theory in revPBE, for the relaxed crystal."], "by_quantity": ["birefringence: revPBE, of the electrons alone, at long wavelengths; in size", "refractive index: revPBE, of the electrons alone, at long wavelengths"], "in_general": "Perturbation theory gives the electronic permittivity and, except in most magnets, the Born charges. Where it can't take the ground state's functional, another stands in. Harmonic vibrations give the ions' part. Against measurements, r²SCAN's electronic permittivity was typically 5% off (HSE06's 2%), at worst 31% high or 66% low, and the top frequency 3%. Across 120 crystals, r²SCAN's static permittivity was typically 4% off below 20, and 21% above. Our DFT code gives the electrons' response and force constants. A repeat uses VASP. Our own scripts take slopes where runs give only forces or Berry phases, impose symmetry and sum rules, find the modes, and apply Gonze and Lee's formulas.", "caveats": ["Our PAW files hold the 4f electrons of Sm in the core, as those of a trivalent ion, so its 4f moments and levels are left out unless a method treats that shell by name."]}, "notes": ["Our DFT code calculated the response to a field and the vibrations at Γ by perturbation theory in revPBE, for the relaxed crystal."], "structure": {"cell": {"a": 12.738, "b": 5.887, "c": 7.34}, "sites": [["Ba", "4c", 0.0997, 0.25, 0.0767], ["Sm", "4c", 0.208, 0.25, 0.6159], ["Sm", "4c", 0.4254, 0.25, 0.8981], ["Zn", "4c", 0.3507, 0.25, 0.3075], ["O", "4c", 0.4026, 0.25, 0.5664], ["O", "8d", 0.0665, 0.5049, 0.6645], ["O", "8d", 0.2241, 0.0037, 0.3511]], "relaxed_in": "revPBE", "starting_structure": "a measured one from the Crystallography Open Database"}, "values": {"electronic_permittivity": 4.62, "static_permittivity": 31.3, "refractive_index": 2.149, "birefringence": 0.034, "lowest_optical_vibration_at_Γ_in_cm⁻¹": 30, "highest_vibration_at_Γ_without_the_longitudinal_shift_in_cm⁻¹": 545, "highest_vibration_at_Γ_with_the_longitudinal_shift_in_cm⁻¹": 547}, "notes_on_the_results": {"notes": ["Electronic permittivity ε∞, with the ions held: 4.68 along a, 4.63 along b and 4.54 along c, with a mean of 4.62. Well below the gap and above the vibrations, the mean gives a refractive index of 2.149, and the birefringence is 0.034.", "Born charges in e, as means over directions, with their range over an element's sites: Ba +2.81, Sm +3.80 to +3.93, Zn +2.13, O −2.58 to −2.50.", "Static permittivity, with the ions free and the cell held: 27.4 along a, 41.1 along b and 25.4 along c, with a mean of 31.3. Of the 26.7 that the ions add to the mean, 5.18 comes from the vibration at 50 cm⁻¹ (kinetic energy 72% O and 22% Ba), 2.88 from that at 175 cm⁻¹ (86% O) and 2.57 from that at 262 cm⁻¹ (79% O and 14% Zn). The polar vibrations' mean frequency, weighted by what each adds and taken over inverse squares, is 83 cm⁻¹.", "Optical vibrations at Γ, without the longitudinal shift, run from 30 to 545 cm⁻¹, and number 105. The lowest one's kinetic energy is 43% Sm, 36% O and 16% Ba, and the highest one's 99% O. With the field that a long polar wave brings, the highest frequency in any direction is 547 cm⁻¹."]}, "run_times": {"this_calculation": ["Our DFT code, revPBE DFPT Γ-point phonons, permittivity and Born charges with their ground state (36 atoms, 16 k-points, 72-point k-mesh for the field's response in a reduced basis): 13 min on 16 vCPUs (AMD EPYC)."]}}